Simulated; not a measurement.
{"formula": "C6H4BaN2O5", "space_group": "P-1", "property": "Seebeck coefficient against doping and temperature", "of": {"carriers": "electrons"}, "method": {"name": "Boltzmann equation at a constant relaxation time, on r²SCAN's bands with spin–orbit coupling and without rVV10", "program": "The DFT code and BoltzTraP2 26.3.1", "known_error": "In our only tests with gaps over 1 eV in r²SCAN, on three oxides and TiCoSb, whose gaps reach 2.2 eV, it fell short of all 14 measured coefficients, typically by a third. Our checks add no k-points between the lines that a note describes, so a value can occasionally be off by several times what they show, above all where many bands cross near an edge, as in a supercell."}, "notes": ["Each mass is that of one parabolic band with as many electrons and the same conductivity or Seebeck coefficient.", "The values without an axis are for grains of all orientations side by side. In so low a symmetry the axes are the conductivity's principal ones, which are found anew at each doping and temperature.", "While one sign of carrier conducts, the coefficient depends on how the relaxation time changes with energy, and not on its length. The second set of values has scattering in proportion to the density of states, which in doped crystals missed measurements by more, nearly always falling short, and sometimes had the wrong sign.", "Doping only moves the Fermi level in the static crystal's bands, which is crude at 10²¹ per cm³. Phonon drag and polarons are left out, and whether the crystal can be so doped or so heated isn't calculated.", "The remaining notes are on the crystal's structure and ground state.", "The gap in r²SCAN+rVV10 is typically 20 to 30% too narrow, by our tests."], "caution": "Some of these results are doubtful; see the notes after them.", "structure": {"cell": {"a": 5.577, "b": 7.897, "c": 9.776, "alpha": 94.11, "beta": 106.26, "gamma": 97.04}, "sites": [["Ba", "2i", 0.1803, 0.2837, 0.4484], ["C", "2i", 0.0648, 0.2348, 0.9089], ["C", "2i", 0.1131, 0.1956, 0.0491], ["C", "2i", 0.1407, 0.6814, 0.1468], ["C", "2i", 0.1881, 0.616, 0.2911], ["C", "2i", 0.229, 0.6893, 0.9215], ["C", "2i", 0.2947, 0.6479, 0.0614], ["O", "2i", 0.0087, 0.6001, 0.3464], ["O", "2i", 0.2235, 0.0152, 0.6297], ["O", "2i", 0.3722, 0.7736, 0.6352], ["O", "2i", 0.3791, 0.9886, 0.3518], ["O", "2i", 0.3986, 0.5679, 0.3446], ["N", "2i", 0.0261, 0.7639, 0.8651], ["N", "2i", 0.4069, 0.9346, 0.6383], ["H", "2i", 0.1839, 0.2016, 0.8437], ["H", "2i", 0.2718, 0.1303, 0.0962], ["H", "2i", 0.3378, 0.6576, 0.8495], ["H", "2i", 0.4579, 0.5853, 0.1033]], "relaxed_in": "r²SCAN+rVV10", "starting_structure": "a measured one from the Crystallography Open Database"}, "values": {"net_doping_per_cm3": [1e+18, 1e+19, 1e+20, 1e+21], "seebeck_coefficient_microvolt_per_K": {"300 K": [-714, -516, -318, -124], "600 K": [-768, -570, -371, -172], "900 K": [-793, -595, -396, -196]}, "seebeck_coefficient_with_scattering_by_density_of_states_microvolt_per_K": {"300 K": [-704, -506, -308, -108], "600 K": [-750, -551, -353, -151], "900 K": [-778, -580, -381, -180]}, "seebeck_coefficient_by_axis_microvolt_per_K": {"best conducting": {"300 K": [-721, -522, -324, -124], "600 K": [-766, -568, -369, -168], "900 K": [-790, -591, -393, -192]}, "second": {"300 K": [-684, -486, -288, -106], "600 K": [-757, -558, -360, -167], "900 K": [-790, -591, -393, -195]}, "third": {"300 K": [-744, -546, -350, -180], "600 K": [-821, -623, -424, -225], "900 K": [-832, -634, -435, -231]}}, "conductivity_over_relaxation_time_1e18_per_ohm_m_s": {"300 K": [0.0039, 0.039, 0.38, 3.3], "600 K": [0.0028, 0.028, 0.27, 2.5], "900 K": [0.002, 0.02, 0.2, 1.8]}, "conductivity_over_relaxation_time_by_axis_1e18_per_ohm_m_s": {"best conducting": {"300 K": [0.0087, 0.086, 0.86, 7.8], "600 K": [0.0063, 0.062, 0.62, 5.6], "900 K": [0.0045, 0.045, 0.45, 4.0]}, "second": {"300 K": [0.0024, 0.024, 0.23, 1.7], "600 K": [0.0015, 0.015, 0.14, 1.2], "900 K": [0.001, 0.01, 0.1, 0.92]}, "third": {"300 K": [0.00053, 0.0053, 0.053, 0.51], "600 K": [0.00056, 0.0056, 0.056, 0.57], "900 K": [0.00051, 0.0051, 0.051, 0.5]}}, "fermi_level_above_the_conduction_band_bottom_eV": {"300 K": [-0.17, -0.1, -0.04, 0.03], "600 K": [-0.38, -0.26, -0.14, 0.0], "900 K": [-0.6, -0.43, -0.25, -0.06]}, "conductivity_mass_in_electron_masses": {"300 K": [7.3, 7.3, 7.4, 8.5], "600 K": [10, 10, 10, 11], "900 K": [14, 14, 14, 16]}, "seebeck_mass_in_electron_masses": {"300 K": [5.5, 5.5, 5.4, 4.7], "600 K": [4.2, 4.2, 4.1, 3.8], "900 K": [3.4, 3.4, 3.4, 3.1]}, "highest_power_factor_over_relaxation_time_1e10_W_per_m_K2_s": {"300 K": 5.8, "600 K": 7.4, "900 K": 7.0}, "doping_at_that_power_factor_per_cm3": {"300 K": 5e+20, "600 K": 8e+20, "900 K": 1e+21}, "seebeck_coefficient_at_that_power_factor_microvolt_per_K": {"300 K": -180, "600 K": -192, "900 K": -196}, "gap_of_these_bands_eV": 3.69}, "ground_state": {"method": "r²SCAN+rVV10", "program": "dft", "energy_above_hull_meV_per_atom": 395, "magnetic_order": "none"}, "notes_on_the_results": {"notes": ["The electrons are so heavy that they may hop rather than move in bands, which the calculation assumes.", "The bands have a gap of 3.69 eV, against a gap of 3.69 eV without spin–orbit coupling.", "Within 0.3 eV of their bottom, the conduction bands have minima at the zone-boundary point k = (0.5, −0.5, 0) (one valley), at the zone-boundary point k = (0.5, 0, 0) (one valley, 0.07 eV higher) and at the zone-boundary point k = (0.5, −0.5, 0) (one valley, 0.21 eV higher). Here k is in the reciprocal axes of the conventional cell. Valleys with a barrier of under 15 meV between them count as one. Where two bands cross, the interpolation can make the crossing look like a valley.", "The sums count the calculated bands' states within 1.2 eV of the band edges, with BoltzTraP2's limit on the Fermi function's argument (fd._FD_XMAX) set to 60. For the second set, our script finds the mean squared velocity at each energy in bins of 0.005 meV, on up to eight randomly shifted k-meshes.", "BoltzTraP2 interpolated the bands from 381 k-points that symmetry leaves distinct, and misses further points near the edges by about 2 meV. The crystal's lattice planes lie up to 9.3 Å apart, so each k-point near a band edge was put on a line of 12 across the zone, at right angles to those planes. As a check, the sums were repeated with lines of half as many, and with a Fourier series that is smoother from one line to the next, each time with other random shifts. That changes the given tables of Seebeck coefficients and conductivities by 2% or less, with a coefficient's size taken as at least 86 μV/K and at most 500.", "The highest power factor is sought among the dopings of 10¹⁷ to 10²¹ per cm³ that give the coefficient the carriers' own sign, and leave the Fermi level within 0.5 eV of the gap. At 900 K it is still rising at one of those limits."]}, "run_times": {"this_property": ["r²SCAN single point, 2 runs (36 atoms): 8 s (24 k-points) and 19 s (108 k-points) on 16 vCPUs (AMD EPYC).", "r²SCAN single point with band energies, 3 runs (36 atoms, 24 k-points): from 10 s (bands at 15 k-points) to 19 s (bands at 63 k-points) on 16 vCPUs (AMD EPYC), summing to 47 s.", "r²SCAN+SOC single point with band energies, 2 runs (36 atoms, 24 k-points): 30 s (bands at 55 k-points) and 46 s (bands at 110 k-points) on 16 vCPUs (AMD EPYC).", "r²SCAN+SOC single point with band energies, 2 runs (36 atoms, 24 k-points, bands at 129 k-points): 2.9 to 3.1 min each on 16 vCPUs (Intel Xeon).", "BoltzTraP2, band interpolation and Boltzmann transport, 3 runs (36 atoms, 19 bands): from 22 s to 25 s (both of those: 381 irreducible k-points) on 4 vCPUs (AMD EPYC), summing to 69 s.", "BoltzTraP2, band interpolation and search for valleys (36 atoms, 19 bands, 129 irreducible k-points): 2 s on 4 vCPUs (Intel Xeon).", "Together these used 2.3 vCPU-hours."]}}